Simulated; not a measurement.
{"formula": "La3AlTiS7", "space_group": "P6_3", "property": "magnetic ground state among collinear orders", "method": {"name": "r²SCAN", "program": "dft", "known_error": "On insulators without a U in our tests, it told rightly whether a magnet has a net moment or is an antiferromagnet in 124 of 135, missed measured ordered moments by 0.4 μB on average, and gave an order to 9 of 22 that really have none. Its competing phases and elements may have used one too. Put on one zero, their energies agreed within 0.13 meV per atom in nine of ten, but about one magnetic run in fifty ended in another state."}, "notes": ["The moments are spins alone, and a site's is that within a sphere whose radius is about 0.4 of its atom's shortest bond."], "caution": "Some of these results are doubtful; see the notes after them.", "values": {"magnetic_order": "ferromagnetic", "kind_of_order_is_decided_in_this_method": false, "net_moment_μB_per_formula_unit": 2.0, "magnetisation_T": 0.084, "site_moments_μB": {"La": 0.05, "Ti": 1.22}, "list_of_orders_from_another_structure_or_filling": [{"order": "parallel spins", "energy_meV_per_magnetic_atom": 0}, {"order": "spins opposed in none of the Ti–Ti pairs at 3.15 Å, none at 10.07 Å and all at 10.13 Å", "energy_meV_per_magnetic_atom": 0.1}, {"order": "spins opposed in none of the Ti–Ti pairs at 3.15 Å, all at 10.07 Å and none at 10.13 Å", "energy_meV_per_magnetic_atom": 0.1}, {"order": "spins opposed in half of the Ti–Ti pairs at 3.15 Å, all at 10.07 Å and all at 10.13 Å", "energy_meV_per_magnetic_atom": 18.4}, {"order": "spins opposed in all of the Ti–Ti pairs at 3.15 Å, none at 10.07 Å and none at 10.13 Å", "energy_meV_per_magnetic_atom": 58}]}, "structure": {"cell": {"a": 10.115, "c": 6.29}, "sites": [["La", "6c", 0.1485, 0.3773, 0], ["Al", "2b", "1/3", "2/3", 0.424], ["Ti", "2a", 0, 0, 0.324], ["S", "2b", "1/3", "2/3", 0.7794], ["S", "6c", 0.0921, 0.2276, 0.5766], ["S", "6c", 0.0994, 0.5765, 0.2812]], "relaxed_in": "r²SCAN", "starting_structure": "a calculated one from the Materials Project"}, "ground_state": {"method": "r²SCAN", "program": "dft", "energy_above_hull_meV_per_atom": 0}, "notes_on_the_results": {"notes": ["By their coarse meshes of k-points, the list's energies can be several meV off.", "The runs in the list of orders had another structure, spin state or filling of the orbitals than the ground state, so their energies don't measure the coupling of its spins.", "The crystal's relaxation moved far from the starting structure.", "The magnetic order is undecided, since the lowest states are too close to rank with confidence. One of them has opposed spins and no net moment, and the values are for another.", "No state is clearly lower than this one, of those found from 20 collinear starts. The list's distances and energies, per Ti, are from rougher runs with fewer k-points, on one structure close to the final one. With the two compared states relaxed and with the full k-points, the best other state (spins opposed in none of the pairs at 3.15 Å, all at 10.07 Å and all at 10.13 Å) lies 0.5 meV per Ti lower. That is so slight that parallel spins are shown by convention.", "Parallel spins gain 22 meV per Ti on leaving the crystal's symmetry, under which the electrons share a degenerate level's orbitals equally. That comes from filling some of those orbitals rather than others, together with the distortion, and mostly from the filling if the atoms hardly move.", "A distortion to a lower symmetry strains the crystal by up to 0.5% and shifts atoms by up to 0.05 Å, which is averaged out in the structure that is given.", "Calculated moments can open a gap as narrow as this crystal's in one that is really a metal, as r²SCAN's do in TaSe₂, though a real gap may also be wider."]}}